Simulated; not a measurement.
{"conductor": "Cu3Al (space group Pmmn)", "space_group": "Pmmn (59)", "shape": "a free-standing (100) film", "atoms_in_the_bare_cut's_repeat": "Al2Cu6", "nominal_thickness_nm_at_r²SCAN's_lattice": 0.42, "series": ["The (100) films of Cu3Al (space group Pmmn)"], "about": "The ballistic conductance counts the channels that are open along the current, with the atoms at rest. It's the most that this perfect periodic structure could pass, with ideal contacts, and isn't a resistivity: a real line conducts far less once it's longer than a mean free path, and roughness can scatter its surface's states most.", "method": "Plane-wave PAW DFT in VASP, in r²SCAN, PBEsol and RPBE, at 450 eV, with the datasets Al and Cu, about 15 Å of vacuum and no dipole correction. The structure is r²SCAN's, and in PBEsol and RPBE it's scaled evenly to that method's own bulk volume, without being relaxed again. The self-consistent run, which gives the work function, has a Gaussian smearing of 0.06 eV, and k-points that span 60 Å or more. In its fixed potential we took the bands and their slopes at 779 k-points in r²SCAN, on a mesh that is 3 times as fine near the Fermi level. Our own script then continued each level linearly across its cell of that mesh, found the chemical potential at 300 K, and averaged the number of open channels over the electrons' energies. The bulk's values are calculated likewise, along the same direction. The nominal thickness is that of a layer that holds the conductor's atoms at the bulk's mean volume for an atom. The excess energy is at 0 K, over as much of the bulk crystal as its atoms make. 1 fΩ m² is 10⁻¹⁵ Ω m², and one quantum is 77.5 µS.", "structure_found_by": "It's a flat cut through the crystal. It keeps r²SCAN's bulk lattice along its plane, in the shortest repeat. PBEsol relaxed all its atoms, both as cut and from a shaken start with no symmetry. The shaken one ended no lower, to within 5 meV, so r²SCAN then relaxed the other. Longer repeats and other packings weren't searched, so it needn't be the lowest form, and a real film might reconstruct or break up. r²SCAN's relaxation has 0.1 eV of smearing, and k-points that span 40 Å or more. With those it also tried a start with parallel moments and one with mixed signs. No moment of 0.1 μB stayed that lowers the cell by 3 meV, so the final runs start with no spin.", "tests": "Our sums gave free electrons' exact conductance within 1% in one, two and three dimensions, but they can miscount at a node or a small gap, usually upwards, unless the mesh there is very fine. Several metals' bulk conductances are within about 1% of those that a second code, our DFT code, gave by another method, and CoSi's and CuAl2's within 3%. A finer mesh moved most tested bulks' by at most about 1%. In seven films, of Cu, Ru, Mo, NiAl, MoP, CoSi and NbAs, a cutoff of 600 eV, 5 Å more vacuum, denser k-points or a finer mesh for the bands moved r²SCAN's conductance by at most 1.1%, its excess energy by 0.4% and its work function by 0.03 eV (0.7%). ", "lab_check": "The conductance hasn't been checked against measurements. The work functions missed our check, on 24 clean faces of ten elements, in films of 1.5 nm or more, against Derry, Kern and Worth's recommended values (as arXiv:1902.07811 quotes them). On average r²SCAN's were 0.28 eV (5.9%) off, PBEsol's 0.20 eV (4.2%) and RPBE's 0.41 eV (8.7%), mostly too low, where our mark was 5%. Their changes between faces were 38 to 43% off, against a mark of 35%, though about 89% had the right sign.", "results": {"r²SCAN": {"ballistic_conductance_along": {"[001]": {"in_quanta_of_2e2_over_h_per_nm_of_width": 6.35, "per_area_of_the_cross_section_per_fOhm_m2": 1.17, "the_bulk's_per_fOhm_m2": 0.944, "over_the_bulk's": 1.24, "quanta_with_the_chemical_potential_shifted_by_eV": {"-0.2": 4.71, "-0.1": 5.31, "+0.1": 6.74, "+0.2": 6.54}, "conductivity_over_the_bulk's_if_all_states_had_one_lifetime": 1.2}, "[010]": {"in_quanta_of_2e2_over_h_per_nm_of_width": 6.34, "per_area_of_the_cross_section_per_fOhm_m2": 1.17, "the_bulk's_per_fOhm_m2": 0.942, "over_the_bulk's": 1.25, "quanta_with_the_chemical_potential_shifted_by_eV": {"-0.2": 5.31, "-0.1": 5.88, "+0.1": 6.62, "+0.2": 6.63}, "conductivity_over_the_bulk's_if_all_states_had_one_lifetime": 1.15}}, "density_of_states_at_the_chemical_potential_per_eV_and_atom_of_the_conductor": 0.423, "the_bulk's_density_of_states": 0.305, "work_function_eV": 4.72, "excess_energy_eV_per_atom": 0.521, "excess_energy_per_nominal_surface_J_m2": 1.45}, "PBEsol": {"lengths_scaled_by": 0.998, "ballistic_conductance_along": {"[001]": {"in_quanta_of_2e2_over_h_per_nm_of_width": 6.36, "per_area_of_the_cross_section_per_fOhm_m2": 1.18, "the_bulk's_per_fOhm_m2": 0.957, "over_the_bulk's": 1.23, "quanta_with_the_chemical_potential_shifted_by_eV": {"-0.2": 4.8, "-0.1": 5.4, "+0.1": 6.82, "+0.2": 6.68}, "conductivity_over_the_bulk's_if_all_states_had_one_lifetime": 1.21}, "[010]": {"in_quanta_of_2e2_over_h_per_nm_of_width": 6.44, "per_area_of_the_cross_section_per_fOhm_m2": 1.19, "the_bulk's_per_fOhm_m2": 0.96, "over_the_bulk's": 1.24, "quanta_with_the_chemical_potential_shifted_by_eV": {"-0.2": 5.47, "-0.1": 6.03, "+0.1": 6.7, "+0.2": 6.78}, "conductivity_over_the_bulk's_if_all_states_had_one_lifetime": 1.17}}, "density_of_states_at_the_chemical_potential_per_eV_and_atom_of_the_conductor": 0.428, "the_bulk's_density_of_states": 0.322, "work_function_eV": 4.75, "excess_energy_eV_per_atom": 0.539, "excess_energy_per_nominal_surface_J_m2": 1.51}, "RPBE": {"lengths_scaled_by": 1.0232, "ballistic_conductance_along": {"[001]": {"in_quanta_of_2e2_over_h_per_nm_of_width": 6.03, "per_area_of_the_cross_section_per_fOhm_m2": 1.09, "the_bulk's_per_fOhm_m2": 0.936, "over_the_bulk's": 1.16, "quanta_with_the_chemical_potential_shifted_by_eV": {"-0.2": 4.41, "-0.1": 4.9, "+0.1": 6.72, "+0.2": 6.56}, "conductivity_over_the_bulk's_if_all_states_had_one_lifetime": 1.11}, "[010]": {"in_quanta_of_2e2_over_h_per_nm_of_width": 6.05, "per_area_of_the_cross_section_per_fOhm_m2": 1.09, "the_bulk's_per_fOhm_m2": 0.953, "over_the_bulk's": 1.15, "quanta_with_the_chemical_potential_shifted_by_eV": {"-0.2": 4.81, "-0.1": 5.52, "+0.1": 6.37, "+0.2": 6.61}, "conductivity_over_the_bulk's_if_all_states_had_one_lifetime": 1.02}}, "density_of_states_at_the_chemical_potential_per_eV_and_atom_of_the_conductor": 0.462, "the_bulk's_density_of_states": 0.336, "work_function_eV": 4.44, "excess_energy_eV_per_atom": 0.4, "excess_energy_per_nominal_surface_J_m2": 1.07}}, "agreement_on_the_conductance_per_area": {"[001]": {"range_across_methods_as_percent_of_their_mean": 8, "it_is": "above the bulk's in every method"}, "[010]": {"range_across_methods_as_percent_of_their_mean": 9, "it_is": "above the bulk's in every method"}}, "inside_the_film": {"about": "In r²SCAN. The shares of the conductance along [001] weigh each state by its projections on the atoms' spheres, which favour d orbitals.", "layers": 2, "spacings_of_the_top_layers_in_the_bulk_and_here_A": [[2.094, 2.119]], "percent_of_the_conductance_by_layer_from_the_top": [["AlCu3", 50.0], ["AlCu3", 50.0]]}, "structure_in_r²SCAN": {"repeat_A": [[4.4724, 0.0, 0.0], [0.0, 5.1371, 0.0]], "currents'_directions": {"[001]": [1.0, 0.0, 0.0], "[010]": [0.0, -1.0, 0.0]}, "atoms_A": [["Cu", 3.733, 1.279, 7.499], ["Cu", 3.733, 3.858, 7.499], ["Cu", 5.972, 0.0, 7.49], ["Al", 5.966, 2.569, 7.473], ["Cu", 5.211, 1.289, 9.601], ["Cu", 5.211, 3.848, 9.601], ["Cu", 2.973, 2.569, 9.61], ["Al", 2.979, 0.0, 9.627]]}, "run_times": ["r²SCAN relaxation of a bulk crystal, in VASP, 2 runs (8 atoms): 101 to 342 s each on 16 vCPUs (AMD EPYC, Intel Xeon).", "r²SCAN bands of a bulk crystal, in VASP (8 atoms): 1,508 s on 32 vCPUs (AMD EPYC).", "PBEsol relaxation of a bulk crystal, in VASP, 2 runs (8 atoms): 50 to 283 s each on 16 vCPUs (AMD EPYC).", "PBEsol bands of a bulk crystal, in VASP (8 atoms): 558 s on 32 vCPUs (AMD EPYC).", "RPBE relaxation of a bulk crystal, in VASP, 2 runs (8 atoms): 68 to 241 s each on 16 vCPUs (AMD EPYC).", "RPBE bands of a bulk crystal, in VASP (8 atoms): 674 s on 32 vCPUs (AMD EPYC).", "PBEsol relaxation of a film, in VASP, 2 runs (8 atoms): 74 to 229 s each on 16 vCPUs (AMD EPYC, Intel Xeon).", "r²SCAN relaxation of a film, in VASP (8 atoms): 128 s on 16 vCPUs (AMD EPYC).", "r²SCAN single point of a film, in VASP, 2 runs (8 atoms): 355 to 388 s each on 16 vCPUs (AMD EPYC).", "r²SCAN bands of a film, in VASP (8 atoms): 3,245 s on 16 vCPUs (AMD EPYC).", "r²SCAN single point of a bulk crystal, in VASP (8 atoms): 519 s on 16 vCPUs (AMD EPYC).", "PBEsol bands of a film, in VASP (8 atoms): 1,297 s on 16 vCPUs (Intel Xeon).", "PBEsol single point of a bulk crystal, in VASP (8 atoms): 152 s on 16 vCPUs (Intel Xeon).", "RPBE bands of a film, in VASP (8 atoms): 1,559 s on 16 vCPUs (Intel Xeon).", "RPBE single point of a bulk crystal, in VASP (8 atoms): 136 s on 16 vCPUs (AMD EPYC)."]}